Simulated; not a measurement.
{"formula": "ZrMnCuSi2", "space_group": "I-4m2", "property": "plasma frequency and Fermi velocity", "method": {"name": "r²SCAN", "program": "The DFT code and BoltzTraP2 26.3.1", "known_error": "In our tests on 28 metals, its plasma frequencies missed the measured ones by 13% in the median and were mostly too high, most of all in the magnets Fe and FeSn, at 1.7 and 2.6 times the measured."}, "notes": ["BoltzTraP2 interpolated the bands from 427 irreducible k-points. The sums over the Fermi surface are at 300 K, without spin–orbit coupling, averaged over magnetic domains. The plasma frequency is Drude's, unscreened. All electrons are taken to have one mean free path λ, which isn't calculated. Correlations that make electrons heavier are left out.", "These are the figures of the magnetic order that is given, and can change much with that order.", "The remaining notes are on the crystal's structure and ground state.", "r²SCAN can give a metal moments that are too large, or that the real one lacks, and can choose the wrong order."], "caution": "The crystal's structure or ground state is in some doubt; see the notes after the results.", "structure": {"cell": {"a": 3.742, "c": 10.454}, "sites": [["Zr", "2a", 0, 0, 0], ["Mn", "2c", 0, 0.5, 0.25], ["Cu", "2d", 0, 0.5, 0.75], ["Si", "4e", 0, 0, 0.3898]], "relaxed_in": "r²SCAN", "starting_structure": "a calculated one from the Open Quantum Materials Database"}, "values": {"plasma_frequency_eV": 1.73, "rms_fermi_velocity_1e5_m_per_s": 2.38, "resistivity_times_mean_free_path_1e-16_ohm_m2": 44.1, "lowest_plasma_frequency_eV": 1.66, "highest_plasma_frequency_eV": 1.88, "resistivity_times_mean_free_path_along_best_axis_1e-16_ohm_m2": 39.2, "resistivity_times_mean_free_path_along_worst_axis_1e-16_ohm_m2": 47.0}, "ground_state": {"method": "r²SCAN", "program": "dft", "energy_above_hull_meV_per_atom": 52, "magnetic_order": "antiferromagnetic"}, "notes_on_the_results": {"notes": ["The plasma frequency is 1.66 eV in the ab plane and 1.88 along c, with a root mean square of 1.73. On their own k-mesh, these sums have 0.30 states per eV and atom at the Fermi level.", "The resistivity times λ is 47.0 × 10⁻¹⁶ Ω m² in the ab plane and 39.2 along c, with a harmonic mean of 44.1.", "The remaining notes are on the crystal's structure and ground state.", "In its magnetic order, a distortion strains the crystal by up to 0.6% and shifts atoms by up to 0.02 Å, which is averaged out in the structure that is given."]}, "run_times": {"this_property": ["r²SCAN single point with band energies, 3 runs (10 atoms, 588 k-points, spin-polarised): from 53 s (bands at 148 k-points) to 74 s (bands at 427 k-points) on 16 vCPUs (Intel Xeon), summing to 3.2 min.", "BoltzTraP2, band interpolation and Boltzmann transport, 2 runs (10 atoms, 8 bands): 3 s (148 irreducible k-points) and 3 s (427 irreducible k-points) on 4 vCPUs (AMD EPYC).", "Together these used 52 vCPU-minutes."]}}